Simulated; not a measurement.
{"material": "Pm-3m LiTl(100) on Pm-3n Nb₃Ge(100)", "family": "joints between two conductors", "design": {"substrate": "Nb3Ge", "film": "LiTl", "fit": 1}, "method": "One abrupt interface between two stoichiometric slabs in vacuum, at 0 K, with the film strained to the substrate. Indices are on the axes of each space group's standard setting. Each crystal was relaxed beforehand in r²SCAN+rVV10 in VASP. The learned potential PET-MAD ranked its faces and endings, and with D3 chose the arrangement, and but for magnetic metals and some other magnets set the film's thinning and inner displacements and each slab's far face, which DFT holds as they are. r²SCAN+rVV10 in our DFT code (PAW, 480 eV, dipole correction) relaxed up to 6 Å on each side of the interface, and the same atoms of each slab alone, for up to three pairs of endings. The values are those of the pair with the highest work of separation less the cost of its two cuts, which is the potential's less what the bare slabs gain in DFT.", "check_against_measurements": {"summary": "The works were compared with published values for 30 pairs. The 6 pairs of solid elements, whose values rest on estimated surface energies, were 0.27 J/m² off (root mean square), but the 24 of a metal on a carbide, nitride or boride, mostly measured as liquid drops and then raised by 28% (the median by which the solid metals' calculated surface energies exceed their liquids' measured surface tensions), were 1.3 J/m² too high on average, and their differences hardly beat predicting none (1.15 against 1.26 J/m²). The work functions of 41 faces, nearly all of elements, were 0.31 eV off, and 0.11 eV too low on average. Works between other compounds, and the distance, are unchecked. About a fifth of the library was added after this comparison: most of its magnets, ordered alloys and semimetals, every crystal of over 24 atoms, and those with Pr, Nd or a noble gas.", "properties": {"work of separation": {"bar": "missed, with an error in a change of 1.18 J/m², against a bar of 0.45 and 1.44 for predicting no change", "least_change_taken_as_resolved": "1.45 J/m²"}, "contact potential": {"bar": "missed, with an error in a change of 0.41 eV, against a bar of 0.30 and 0.82 for predicting no change", "least_change_taken_as_resolved": "0.45 eV"}}}, "warnings": ["Nothing tests how far the two crystals would react in time, or whether this interface could be grown. Other faces, endings or oxygen contents can give very different values."], "caution": "Some of these results are doubtful; see the notes after them.", "substrate": {"formula": "Nb3Ge", "space_group": "Pm-3n", "lattice_lengths_A": [5.134, 5.134, 5.134], "face": "(100)", "cells_in_the_ending": 1, "outer_planes_before_relaxing": "Nb, Nb₂Ge at 1.3 Å, Nb at 2.6 Å", "on_the_relaxed_bare_face": "each element's outermost atom lies at a depth of 0.0 Å for Nb and 1.2 Å for Ge", "bare_work_function_eV": 3.68}, "film": {"formula": "LiTl", "space_group": "Pm-3m", "lattice_lengths_A": [3.43, 3.43, 3.43], "face": "(100)", "cells_in_the_ending": 1, "outer_planes_before_relaxing": "Tl, Li at 1.7 Å", "on_the_relaxed_bare_face": "each element's outermost atom lies at a depth of 0.0 Å for Tl and 1.9 Å for Li", "note": "The lattice lengths are the unstrained crystal's, and the bare levels the strained film's.", "bare_work_function_eV": 3.85}, "fit": "9 cells of LiTl(100) on 4 of Nb₃Ge(100), with [001] along [010], in 105.4 Å² and 152 atoms; the film is strained by −0.2% and −0.2% in the plane and +0.4% along its normal", "values": {"work_of_separation_J_per_m2": 2.19, "shortest_distance_across_A": 2.8, "contact_potential_eV": 0.18}, "standard_errors": {}, "definitions": {"work_of_separation_J_per_m2": "The energy to part the interface into two relaxed slabs, with the film still strained.", "shortest_distance_across_A": "The shortest distance between an atom of the substrate and one of the film.", "contact_potential_eV": "The film's work function less the substrate's, on the bare faces that join."}, "search": ["the learned potential PET-MAD, with D3's dispersion, relaxed 32 placings of 4 pairs of endings, and has a work of separation of 2.22 J/m² for this one", "Nb₃Ge ends, before relaxing and in one cell of its face, in Nb, Nb₂Ge at 1.3 Å, Nb at 2.6 Å", "LiTl ends, before relaxing and in one cell of its face, in Tl, Li at 1.7 Å"], "other_endings": ["in the same DFT with Nb₃Ge ending in Nb₂Ge, Nb at 1.3 Å, Nb₂Ge at 2.6 Å and LiTl ending in Li, Tl at 1.7 Å, which ranks 0.35 J/m² behind: contact potential −1.21 eV and work of separation 1.84 J/m², with a bare work function of 4.01 eV for Nb₃Ge, a bare work function of 2.81 eV for LiTl and Li–Ge nearest across (its joined cell's furthest atom, of Li, moved 2.31 Å; less sure, for a rearranged joined cell and a slab that may have changed form)", "in the same DFT with LiTl ending in Li, Tl at 1.7 Å, which ranks 0.47 J/m² behind: contact potential −0.87 eV and work of separation 1.72 J/m², with a bare work function of 2.81 eV for LiTl and Li–Ge nearest across (its joined cell's furthest atom, of Tl, moved 1.65 Å; less sure, for a rearranged joined cell and the start of a reaction or of mixing)"], "bonding": "shortest distance across 2.80 Å (Tl–Nb, the film's atom first); contacts within 1.17 times their covalent radii and 0.7 Å of both atoms' shortest: Tl–Nb 30.4 per nm² at 2.80–3.54 Å, Tl–Ge 3.8 per nm² at 2.94–3.02 Å, Li–Nb 1.9 per nm² at 3.14–3.18 Å", "structure": {"cell_A": [[10.267, 0.0, 0.0], [0.0, 10.267, 0.0], [0.0, 0.0, 38.4]], "symbols": "Nb Nb Ge Nb Nb Nb Ge Nb Nb Nb Ge Nb Nb Nb Ge Nb Nb Nb Ge Nb Nb Nb Ge Nb Nb Nb Ge Nb Nb Nb Ge Nb Nb Nb Ge Nb Nb Nb Ge Nb Nb Nb Ge Nb Nb Nb Ge Nb Nb Nb Ge Nb Nb Nb Ge Nb Nb Nb Ge Nb Nb Nb Ge Nb Nb Nb Ge Nb Nb Nb Ge Nb Nb Nb Ge Nb Nb Nb Ge Nb Li Tl Li Tl Li Tl Li Tl Li Tl Li Tl Li Tl Li Tl Li Tl Li Tl Li Tl Li Tl Li Tl Li Tl Li Tl Li Tl Li Tl Li Tl Li Tl Li Tl Li Tl Li Tl Li Tl Li Tl Li Tl Li Tl Li Tl Li Tl Li Tl Li Tl Li Tl Li Tl Li Tl Li Tl Li Tl Li Tl", "substrate_atoms": 80, "positions_from_the_learned_potential_A": [[1.24, 10.26, 6.78], [3.9, 0.0, 6.78], [2.57, 2.57, 6.76], [0.0, 2.57, 7.76], [2.57, 1.28, 9.19], [2.57, 3.85, 9.19], [0.0, 10.27, 9.26], [10.27, 2.57, 10.45], [1.28, 0.0, 11.75], [3.85, 0.0, 11.75], [2.57, 2.57, 11.75], [0.0, 2.56, 13.03], [2.58, 1.28, 14.35], [2.55, 3.85, 14.31], [10.27, 0.0, 14.3], [0.0, 2.57, 15.67], [1.29, 0.0, 16.87], [3.91, 10.26, 16.96], [2.55, 2.59, 16.8], [0.01, 2.75, 18.16], [1.24, 5.13, 6.78], [3.9, 5.14, 6.78], [2.57, 7.71, 6.76], [0.0, 7.7, 7.76], [2.57, 6.41, 9.19], [2.57, 8.99, 9.19], [0.0, 5.13, 9.26], [10.27, 7.7, 10.45], [1.28, 5.13, 11.75], [3.85, 5.13, 11.75], [2.57, 7.7, 11.75], [10.27, 7.71, 13.01], [2.56, 6.43, 14.3], [2.58, 8.99, 14.34], [0.0, 5.13, 14.3], [0.0, 7.71, 15.62], [1.24, 5.16, 16.9], [3.85, 5.11, 16.7], [2.55, 7.69, 16.79], [10.26, 7.8, 18.08], [6.37, 10.26, 6.78], [9.04, 0.0, 6.78], [7.7, 2.57, 6.76], [5.14, 2.57, 7.76], [7.7, 1.28, 9.19], [7.7, 3.85, 9.19], [5.13, 10.27, 9.26], [5.13, 2.57, 10.45], [6.42, 0.0, 11.75], [8.98, 0.0, 11.75], [7.7, 2.57, 11.75], [5.13, 2.54, 13.03], [7.69, 1.28, 14.35], [7.72, 3.84, 14.31], [5.13, 10.26, 14.32], [5.13, 2.51, 15.69], [6.36, 10.25, 16.96], [8.98, 0.01, 16.86], [7.72, 2.59, 16.81], [5.13, 2.84, 18.19], [6.37, 5.13, 6.78], [9.04, 5.14, 6.78], [7.7, 7.71, 6.76], [5.14, 7.7, 7.76], [7.7, 6.41, 9.19], [7.7, 8.99, 9.19], [5.13, 5.13, 9.26], [5.13, 7.7, 10.45], [6.42, 5.13, 11.75], [8.98, 5.13, 11.75], [7.7, 7.7, 11.75], [5.13, 7.73, 13.04], [7.71, 6.43, 14.3], [7.69, 8.99, 14.34], [5.13, 5.14, 14.22], [5.13, 7.74, 15.72], [6.41, 5.11, 16.7], [9.03, 5.17, 16.89], [7.71, 7.69, 16.8], [5.12, 7.16, 18.24], [8.53, 3.08, 31.64], [10.25, 1.37, 30.16], [8.54, 3.08, 28.45], [10.25, 1.37, 26.78], [8.54, 3.08, 25.06], [10.25, 1.46, 23.39], [8.7, 3.11, 21.34], [10.25, 0.41, 19.69], [1.69, 3.08, 31.64], [3.4, 1.37, 30.16], [1.7, 3.08, 28.45], [3.41, 1.37, 26.78], [1.7, 3.08, 25.06], [3.47, 1.41, 23.21], [1.53, 3.1, 21.33], [3.03, 1.36, 19.67], [5.11, 3.08, 31.64], [6.82, 1.37, 30.16], [5.12, 3.08, 28.45], [6.83, 1.37, 26.78], [5.12, 3.08, 25.06], [6.76, 1.4, 23.21], [5.11, 3.06, 21.24], [7.21, 1.36, 19.68], [8.53, 9.92, 31.64], [10.25, 8.21, 30.16], [8.54, 9.93, 28.45], [10.25, 8.21, 26.78], [8.54, 9.93, 25.06], [10.25, 8.21, 23.67], [8.55, 10.0, 21.86], [10.24, 7.97, 20.85], [1.69, 9.92, 31.64], [3.4, 8.21, 30.16], [1.7, 9.93, 28.45], [3.41, 8.21, 26.78], [1.7, 9.93, 25.06], [3.48, 8.25, 23.29], [1.68, 10.0, 21.85], [2.95, 8.43, 19.73], [5.11, 9.92, 31.64], [6.82, 8.21, 30.16], [5.12, 9.93, 28.45], [6.83, 8.21, 26.78], [5.12, 9.93, 25.06], [6.74, 8.25, 23.3], [5.11, 9.96, 21.05], [7.28, 8.43, 19.74], [8.53, 6.5, 31.64], [10.25, 4.79, 30.16], [8.54, 6.51, 28.45], [10.25, 4.79, 26.78], [8.54, 6.5, 25.06], [10.25, 4.77, 23.31], [8.31, 6.36, 21.71], [10.24, 5.12, 19.76], [1.69, 6.5, 31.64], [3.4, 4.79, 30.16], [1.7, 6.51, 28.45], [3.41, 4.79, 26.78], [1.7, 6.5, 25.06], [3.47, 4.69, 23.23], [1.93, 6.36, 21.69], [3.24, 4.85, 19.66], [5.11, 6.5, 31.64], [6.82, 4.79, 30.16], [5.12, 6.51, 28.45], [6.83, 4.79, 26.78], [5.12, 6.5, 25.06], [6.75, 4.69, 23.24], [5.11, 6.56, 21.36], [6.97, 4.86, 19.67]], "relaxed_positions_A": [[1.24, 10.26, 6.78], [3.9, 0.0, 6.78], [2.57, 2.57, 6.76], [0.0, 2.57, 7.76], [2.57, 1.28, 9.19], [2.57, 3.85, 9.19], [0.0, 10.27, 9.26], [10.27, 2.57, 10.45], [1.28, 0.0, 11.75], [3.85, 0.0, 11.75], [2.57, 2.57, 11.75], [0.0, 2.56, 13.04], [2.57, 1.27, 14.33], [2.55, 3.83, 14.3], [10.27, 0.0, 14.35], [0.0, 2.56, 15.68], [1.3, -0.03, 16.93], [3.9, 10.23, 16.9], [2.53, 2.57, 16.78], [0.01, 2.77, 18.2], [1.24, 5.13, 6.78], [3.9, 5.14, 6.78], [2.57, 7.71, 6.76], [0.0, 7.7, 7.76], [2.57, 6.41, 9.19], [2.57, 8.99, 9.19], [0.0, 5.13, 9.26], [10.27, 7.7, 10.45], [1.28, 5.13, 11.75], [3.85, 5.13, 11.75], [2.57, 7.7, 11.75], [10.27, 7.73, 13.02], [2.57, 6.42, 14.28], [2.57, 8.98, 14.33], [-0.0, 5.12, 14.28], [-0.0, 7.68, 15.64], [1.24, 5.14, 16.83], [3.86, 5.1, 16.68], [2.54, 7.65, 16.78], [10.26, 7.85, 18.15], [6.37, 10.26, 6.78], [9.04, 0.0, 6.78], [7.7, 2.57, 6.76], [5.14, 2.57, 7.76], [7.7, 1.28, 9.19], [7.7, 3.85, 9.19], [5.13, 10.27, 9.26], [5.13, 2.57, 10.45], [6.42, 0.0, 11.75], [8.98, 0.0, 11.75], [7.7, 2.57, 11.75], [5.13, 2.54, 13.03], [7.69, 1.27, 14.33], [7.71, 3.83, 14.3], [5.13, 10.24, 14.31], [5.13, 2.44, 15.71], [6.37, 10.24, 16.9], [8.97, -0.03, 16.92], [7.74, 2.58, 16.79], [5.13, 2.95, 18.19], [6.37, 5.13, 6.78], [9.04, 5.14, 6.78], [7.7, 7.71, 6.76], [5.14, 7.7, 7.76], [7.7, 6.41, 9.19], [7.7, 8.99, 9.19], [5.13, 5.13, 9.26], [5.13, 7.7, 10.45], [6.42, 5.13, 11.75], [8.98, 5.13, 11.75], [7.7, 7.7, 11.75], [5.13, 7.71, 13.03], [7.69, 6.42, 14.28], [7.7, 8.98, 14.33], [5.13, 5.14, 14.22], [5.13, 7.74, 15.72], [6.4, 5.09, 16.69], [9.02, 5.15, 16.83], [7.72, 7.65, 16.78], [5.12, 7.09, 18.24], [8.53, 3.11, 31.86], [10.24, 1.4, 30.39], [8.54, 3.12, 28.67], [10.25, 1.4, 27.01], [8.54, 3.12, 25.29], [10.25, 1.47, 23.6], [8.69, 3.12, 21.41], [10.26, 0.42, 19.74], [1.69, 3.11, 31.86], [3.4, 1.4, 30.39], [1.69, 3.12, 28.67], [3.41, 1.4, 27.01], [1.69, 3.12, 25.29], [3.46, 1.43, 23.44], [1.54, 3.11, 21.4], [2.95, 1.43, 19.55], [5.11, 3.11, 31.86], [6.82, 1.4, 30.39], [5.12, 3.12, 28.67], [6.83, 1.4, 27.01], [5.12, 3.12, 25.29], [6.77, 1.43, 23.44], [5.11, 3.05, 21.34], [7.3, 1.43, 19.55], [8.53, 9.96, 31.86], [10.24, 8.25, 30.39], [8.54, 9.96, 28.67], [10.25, 8.25, 27.01], [8.54, 9.96, 25.29], [10.25, 8.26, 23.8], [8.5, 10.05, 21.9], [10.25, 7.99, 20.95], [1.69, 9.96, 31.86], [3.4, 8.25, 30.39], [1.69, 9.96, 28.67], [3.41, 8.25, 27.01], [1.69, 9.96, 25.29], [3.47, 8.27, 23.51], [1.74, 10.05, 21.9], [2.88, 8.52, 19.57], [5.11, 9.96, 31.86], [6.82, 8.25, 30.39], [5.12, 9.96, 28.67], [6.83, 8.25, 27.01], [5.12, 9.96, 25.29], [6.76, 8.27, 23.51], [5.12, 10.01, 20.62], [7.36, 8.52, 19.57], [8.53, 6.54, 31.86], [10.24, 4.83, 30.39], [8.54, 6.54, 28.67], [10.25, 4.83, 27.01], [8.54, 6.54, 25.29], [10.25, 4.82, 23.49], [8.21, 6.39, 21.69], [10.25, 5.18, 19.73], [1.69, 6.54, 31.86], [3.4, 4.83, 30.39], [1.69, 6.54, 28.67], [3.41, 4.83, 27.01], [1.69, 6.54, 25.29], [3.46, 4.76, 23.47], [2.02, 6.39, 21.68], [3.2, 4.85, 19.64], [5.11, 6.54, 31.86], [6.82, 4.83, 30.39], [5.12, 6.54, 28.67], [6.83, 4.83, 27.01], [5.12, 6.54, 25.29], [6.77, 4.76, 23.48], [5.11, 6.64, 21.39], [7.03, 4.86, 19.64]], "largest_force_eV_per_A": 0.068}, "notes_on_the_results": {"warnings": ["The joined cell has rearranged, moving an atom of Li in LiTl by 1.2 Å, and another search could end elsewhere."]}, "run_times": ["structure search with the learned potential PET-MAD and D3 (152 atoms): 206 s on 16 vCPUs (AMD EPYC).", "r²SCAN+rVV10 relaxation of a slab in our DFT code, 7 runs (72 to 152 atoms): 67 to 336 s each on 16 vCPUs (AMD EPYC, Intel Xeon).", "r²SCAN+rVV10 single point of a slab in our DFT code, 3 runs (152 atoms): 133 to 280 s each on 60 vCPUs (AMD EPYC, Intel Xeon).", "r²SCAN+rVV10 single point of a slab in our DFT code, 4 runs (72 to 80 atoms): 45 to 167 s each on 16 vCPUs (Intel Xeon)."]}